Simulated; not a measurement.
{"material": "CoAl(110) on Al-ended LiAlO₂(101) (γ-LiAlO₂ structure)", "family": "metal films on oxides and halides", "design": {"metal": "CoAl(110)", "substrate": "LiAlO2(101):Al"}, "interface": "CoAl(110) on Al-ended LiAlO₂(101) (γ-LiAlO₂ structure)", "metal_structure": "caesium chloride", "model": "A clean film on a clean face, at 0 K. It is strained to a common cell with at least six of its atoms to a layer, and never to a smaller one or a multiple of that, even where the two lattices match, so it usually meets the face at many different sites. The work of adhesion is the work to part them, or twice the metal's surface energy if that is less. The contact angle follows from it by the Young–Dupré equation.", "method": "r²SCAN+rVV10 with PAW at 450 eV, in the DFT code. The learned potential PET-MAD searched for the face's reconstruction and the film's placing, and DFT relaxed the lowest that it found, with the ceramic's lower half held and the film's outer layers rigid. There is no dipole correction. Each material's crystal and surface energy, and an insulator's band edges, were calculated once beforehand, and aren't among this design's timed runs.", "check_against_measurements": {"summary": "The work of adhesion was compared with published wetting, mostly read at second hand (Harding 1970, Ogino 1973, Li 1992, Gladkikh 2015, and others). Nearly all is of liquid drops, whose works were divided by 0.78, the median ratio of the liquids' measured tensions to the calculated surface energies. On 46 pairs, changes were 0.73 J/m² off, against 0.84 for predicting none, but changes of substrate alone were no better than predicting none, and Fe, Co and Ni on silica came out about 1 J/m² too low. So the least change is supported only for a change of metal. A single contact angle, fitted to all pairs, does better, at 0.60. Pairs that reacted in the laboratory were left out, though some are allowed here, such as Ti on MgO. The angle was not scored, and the height and the barrier are unchecked. Three pairs that were found later, on Y₂O₃ and BaTiO₃, were missed by 0.4 to 0.6 J/m², and leave those figures nearly as they are. Only 16 of the listed crystals were compared, so the rest are unchecked, as are films of Sb, Bi and compounds.", "properties": {"work of adhesion": {"bar": "missed, with an error in a change of 0.73 J/m² where at most 0.45 was allowed, and 73% of signs right where 80% were needed", "least_change_taken_as_resolved": "0.8 J/m²"}}, "failed": {"a work of adhesion's change between two substrates": "an error in a change of 0.68 J/m², against a bar of 0.45 and 0.60 for predicting no change"}}, "warnings": ["This face's ending names its highest atoms, or an ionic crystal's highest cation, which needn't make up its whole outer plane.", "The film is perfectly ordered, and none of its elements is let gather at a face. Its contact angle is only formal."], "work_of_adhesion_J_per_m2": 1.64, "work_to_part_J_per_m2": 1.64, "work_to_part_before_sides_relax_J_per_m2": 3.05, "work_to_part_by_PET_MAD_J_per_m2": 1.37, "given_back_as_sides_relax_J_per_m2": {"film": 0.36, "ceramic": 1.05}, "contact_angle_degrees": 113, "metal_surface_energy_J_per_m2": 2.67, "ceramic_surface_energy_mean_of_both_faces_J_per_m2": 1.73, "first_layer_above_highest_ceramic_atom_angstrom": 1.58, "first_layer_to_nearest_ceramic_atom": {"Al–O": {"least_angstrom": 1.87, "mean_angstrom": 2.42, "film_atoms": 11, "film_atoms_near_the_least": 7, "near_means_within_angstrom": 0.35}, "Al–Al": {"least_angstrom": 2.46, "mean_angstrom": 2.77, "film_atoms": 11, "film_atoms_near_the_least": 6, "near_means_within_angstrom": 0.35}, "Al–Li": {"least_angstrom": 3.58, "mean_angstrom": 4.3, "film_atoms": 11, "film_atoms_near_the_least": 2, "near_means_within_angstrom": 0.35}, "Co–O": {"least_angstrom": 2.0, "mean_angstrom": 2.7, "film_atoms": 11, "film_atoms_near_the_least": 5, "near_means_within_angstrom": 0.35}, "Co–Al": {"least_angstrom": 2.28, "mean_angstrom": 2.69, "film_atoms": 11, "film_atoms_near_the_least": 5, "near_means_within_angstrom": 0.35}, "Co–Li": {"least_angstrom": 3.83, "mean_angstrom": 4.55, "film_atoms": 11, "film_atoms_near_the_least": 1, "near_means_within_angstrom": 0.35}}, "in_the_top_angstrom_of_a_cell_of_the_bare_face": "3 O and 1 Al", "area_angstrom2": 124.7, "film_principal_strains": [0.059, -0.0469], "angle_as_laid_between_film_shortest_in_plane_bond_and_face_shortest_repeat_degrees": 27.6, "k_mesh": [3, 2, 1], "electron_barrier_with_HSE06_edges_eV": 2.86, "ceramic_HSE06_gap_on_its_mesh_eV": 6.59, "barrier_range_over_the_middle_atoms_eV": 0.59, "barrier_definition": "The bulk's HSE06 conduction edge, lined up on the electrostatic potential at the slab's middle atoms, less the slab's r²SCAN+rVV10 Fermi level. The range is the span of those atoms' line-ups. That span is between single sites of a thin, relaxed slab, and isn't the mean's error. In 173 test designs the innermost atoms alone moved the mean by at most about 0.25 eV.", "bulk_HSE06_and_r2SCAN_edges_seconds_on_16_CPUs": 29, "crystals": ["LiAlO₂ is indexed in P41212, with a = 5.143 Å, c = 6.233 Å, as DFT relaxed it. It started from the Crystallography Open Database's entry 4002659, which PET-MAD relaxed first.", "CoAl is indexed in Pm-3m, with a = 2.818 Å, as DFT relaxed it. It started from the Materials Project's entry mp-284, which PET-MAD relaxed first."], "structure_relaxed_by_PET_MAD": {"cell_angstrom": [[8.081, -5.143, 0.0], [8.081, 10.285, 0.0], [0.0, 0.0, 30.318]], "elements": ["O", "O", "O", "Al", "Al", "Al", "O", "O", "O", "O", "O", "O", "Al", "Al", "Al", "Al", "Al", "Al", "O", "O", "O", "O", "O", "O", "Al", "Al", "Al", "O", "O", "O", "Li", "Li", "Li", "O", "O", "O", "Li", "Li", "Li", "Li", "Li", "Li", "O", "O", "O", "Li", "Li", "Li", "O", "O", "O", "Al", "Al", "Al", "O", "O", "O", "O", "O", "O", "Al", "Al", "Al", "Al", "Al", "Al", "O", "O", "O", "O", "O", "O", "Al", "Al", "Al", "O", "O", "O", "Li", "Li", "Li", "O", "O", "O", "Li", "Li", "Li", "Li", "Li", "Li", "O", "O", "O", "Li", "Li", "Li", "O", "O", "O", "Al", "Al", "Al", "O", "O", "O", "O", "O", "O", "Al", "Al", "Al", "Al", "Al", "Al", "O", "O", "O", "O", "O", "O", "Al", "Al", "Al", "O", "O", "O", "Li", "Li", "Li", "O", "O", "O", "Li", "Li", "Li", "Li", "Li", "Li", "O", "O", "O", "Li", "Li", "Li", "Al", "Al", "Al", "Al", "Al", "Al", "Al", "Al", "Al", "Al", "Al", "Co", "Co", "Co", "Co", "Co", "Co", "Co", "Co", "Co", "Co", "Co", "Al", "Al", "Al", "Al", "Al", "Al", "Al", "Al", "Al", "Al", "Al", "Co", "Co", "Co", "Co", "Co", "Co", "Co", "Co", "Co", "Co", "Co", "Al", "Al", "Al", "Al", "Al", "Al", "Al", "Al", "Al", "Al", "Al", "Co", "Co", "Co", "Co", "Co", "Co", "Co", "Co", "Co", "Co", "Co", "Al", "Al", "Al", "Al", "Al", "Al", "Al", "Al", "Al", "Al", "Al", "Co", "Co", "Co", "Co", "Co", "Co", "Co", "Co", "Co", "Co", "Co"], "positions_angstrom": [[3.411, 4.224, 17.15], [11.126, 3.771, 17.2], [2.965, -1.48, 17.217], [9.767, -0.673, 16.832], [9.369, 4.035, 16.823], [1.291, -0.844, 16.949], [1.634, 0.903, 16.612], [9.588, 1.047, 16.729], [9.402, 5.815, 16.824], [5.872, 4.122, 16.386], [13.886, 4.463, 16.563], [5.644, -0.91, 16.537], [5.782, 0.851, 16.5], [6.044, 5.984, 16.577], [14.153, 6.256, 16.466], [4.338, 3.431, 15.857], [12.468, 3.478, 16.04], [4.205, -1.73, 15.946], [4.433, 1.713, 15.823], [12.767, 1.761, 15.935], [12.661, 6.882, 15.834], [8.961, -1.589, 15.59], [8.78, 3.415, 15.346], [8.779, 8.534, 15.584], [8.888, -3.345, 15.352], [8.729, 1.66, 15.337], [8.807, 6.761, 15.44], [7.099, 1.031, 15.297], [7.185, 6.166, 15.212], [7.257, -3.939, 15.163], [7.155, 4.228, 14.864], [7.165, 9.392, 14.962], [7.138, -0.974, 15.049], [3.723, 4.102, 14.385], [11.85, 4.033, 14.482], [3.663, -1.077, 14.422], [3.457, 0.922, 14.424], [11.652, 1.004, 14.498], [11.626, 6.048, 14.478], [10.054, -1.569, 13.837], [10.058, 3.474, 13.87], [9.973, 8.625, 13.923], [1.742, 1.583, 13.885], [9.79, 1.399, 13.95], [9.816, 6.584, 13.998], [6.32, 1.606, 13.496], [6.352, 6.786, 13.542], [6.34, -3.512, 13.473], [6.337, 3.646, 13.251], [14.447, 3.68, 13.294], [6.344, -1.47, 13.297], [4.73, 4.274, 12.95], [12.81, 4.244, 13.011], [4.708, -0.896, 12.998], [4.696, 0.853, 12.792], [12.811, 0.88, 12.785], [12.776, 5.994, 12.796], [9.035, -0.873, 12.402], [9.05, 4.274, 12.423], [9.04, 9.444, 12.454], [1.151, 0.915, 12.377], [9.236, 0.875, 12.376], [9.254, 6.03, 12.413], [7.558, 3.459, 11.986], [7.558, 8.616, 11.999], [7.535, -1.676, 11.994], [7.746, 1.704, 11.979], [7.769, 6.864, 11.991], [7.727, -3.43, 11.962], [3.999, 3.432, 11.602], [12.078, 3.424, 11.642], [4.005, -1.719, 11.621], [4.003, 1.671, 11.402], [12.084, 1.671, 11.402], [12.084, 6.813, 11.402], [2.381, 1.067, 11.124], [10.462, 1.067, 11.124], [10.462, 6.21, 11.124], [10.429, -0.959, 10.96], [10.429, 4.184, 10.96], [2.348, -0.959, 10.96], [6.989, 4.062, 10.438], [15.07, 4.062, 10.438], [6.989, -1.081, 10.438], [6.842, 0.983, 10.406], [6.842, 6.126, 10.406], [6.842, -4.16, 10.406], [5.18, 3.541, 9.969], [13.261, 3.541, 9.969], [5.18, -1.602, 9.969], [5.033, 1.492, 9.987], [13.114, 1.492, 9.987], [13.114, 6.635, 9.987], [1.597, 1.633, 9.478], [9.677, 1.633, 9.478], [9.677, 6.775, 9.478], [9.645, -1.52, 9.306], [9.645, 3.623, 9.306], [9.645, 8.765, 9.306], [8.032, 4.252, 9.026], [8.032, 9.395, 9.026], [8.032, -0.891, 9.026], [8.052, 0.87, 8.824], [8.052, 6.012, 8.824], [8.052, -4.273, 8.824], [4.24, 4.291, 8.418], [12.321, 4.291, 8.418], [4.24, -0.852, 8.418], [4.511, 0.915, 8.41], [12.592, 0.915, 8.41], [12.592, 6.058, 8.41], [2.741, 3.452, 7.976], [10.822, 3.452, 7.976], [2.741, -1.69, 7.976], [3.009, 1.705, 7.983], [11.09, 1.705, 7.983], [11.09, 6.848, 7.983], [7.33, 3.477, 7.586], [7.33, 8.62, 7.586], [7.33, -1.665, 7.586], [7.399, 1.695, 7.369], [7.399, 6.838, 7.369], [7.399, -3.447, 7.369], [5.776, 1.044, 7.212], [5.776, 6.187, 7.212], [13.856, 6.187, 7.212], [5.678, 4.245, 7.146], [13.758, 4.245, 7.146], [5.678, -0.898, 7.146], [10.137, -1.148, 6.477], [10.137, 3.995, 6.477], [2.056, -1.148, 6.477], [2.047, 0.66, 6.793], [10.128, 0.66, 6.793], [10.128, 5.803, 6.793], [9.584, -2.562, 5.5], [9.584, 2.581, 5.5], [9.584, 7.724, 5.5], [8.494, -3.87, 6.081], [8.494, 1.273, 6.081], [8.494, 6.416, 6.081], [8.352, 9.696, 6.254], [8.352, -0.589, 6.254], [8.352, 4.554, 6.254], [7.633, 7.72, 18.825], [3.426, -0.59, 18.802], [1.584, 1.502, 18.422], [5.995, 3.57, 18.22], [9.053, 5.547, 18.741], [12.845, 7.179, 18.873], [7.029, 1.235, 18.871], [10.68, 2.932, 18.821], [14.246, 4.724, 18.56], [8.29, -1.307, 18.896], [3.982, 5.63, 18.743], [6.535, 5.682, 18.96], [10.212, 7.611, 18.922], [8.623, 9.764, 19.081], [4.552, 1.582, 18.829], [8.249, 3.323, 18.913], [11.788, 5.078, 18.922], [5.897, -0.889, 18.678], [9.421, 0.877, 18.791], [13.21, 2.609, 19.02], [7.142, -3.398, 18.831], [2.672, 3.562, 18.88], [5.833, 6.73, 20.926], [9.532, 8.644, 20.893], [-0.118, 0.707, 20.878], [3.632, 2.54, 20.826], [7.337, 4.424, 20.824], [10.984, 6.297, 20.802], [5.131, 0.248, 20.774], [8.802, 2.073, 20.845], [12.438, 3.921, 20.842], [6.531, -2.128, 20.796], [10.227, -0.289, 20.804], [8.442, 6.547, 20.847], [4.023, -1.863, 20.818], [2.513, 0.472, 20.777], [6.242, 2.348, 20.853], [9.901, 4.191, 20.833], [13.518, 6.019, 20.853], [7.667, -0.028, 20.844], [11.33, 1.799, 20.827], [6.891, 8.863, 20.874], [9.136, -2.4, 20.841], [4.76, 4.598, 20.782], [7.673, 7.686, 22.826], [3.265, -0.729, 22.826], [1.796, 1.609, 22.826], [5.469, 3.479, 22.826], [9.142, 5.349, 22.826], [12.815, 7.219, 22.826], [6.938, 1.141, 22.826], [10.611, 3.011, 22.826], [14.284, 4.881, 22.826], [8.407, -1.196, 22.826], [4.0, 5.816, 22.826], [6.571, 5.583, 22.826], [10.244, 7.453, 22.826], [8.774, 9.79, 22.826], [4.367, 1.375, 22.826], [8.04, 3.245, 22.826], [11.713, 5.115, 22.826], [5.836, -0.963, 22.826], [9.509, 0.907, 22.826], [13.182, 2.778, 22.826], [7.305, -3.3, 22.826], [2.898, 3.712, 22.826], [5.836, 6.751, 24.818], [9.509, 8.621, 24.818], [-0.041, 0.674, 24.818], [3.632, 2.544, 24.818], [7.305, 4.414, 24.818], [10.978, 6.284, 24.818], [5.101, 0.206, 24.818], [8.774, 2.076, 24.818], [12.448, 3.946, 24.818], [6.571, -2.132, 24.818], [10.244, -0.261, 24.818], [8.407, 6.518, 24.818], [4.0, -1.898, 24.818], [2.53, 0.44, 24.818], [6.203, 2.31, 24.818], [9.876, 4.18, 24.818], [13.549, 6.05, 24.818], [7.673, -0.028, 24.818], [11.346, 1.842, 24.818], [6.938, 8.855, 24.818], [9.142, -2.365, 24.818], [4.734, 4.648, 24.818]]}, "structure_relaxed_by_DFT": {"cell_angstrom": [[8.081, -5.143, 0.0], [8.081, 10.285, 0.0], [0.0, 0.0, 30.318]], "elements": ["O", "O", "O", "Al", "Al", "Al", "O", "O", "O", "O", "O", "O", "Al", "Al", "Al", "Al", "Al", "Al", "O", "O", "O", "O", "O", "O", "Al", "Al", "Al", "O", "O", "O", "Li", "Li", "Li", "O", "O", "O", "Li", "Li", "Li", "Li", "Li", "Li", "O", "O", "O", "Li", "Li", "Li", "O", "O", "O", "Al", "Al", "Al", "O", "O", "O", "O", "O", "O", "Al", "Al", "Al", "Al", "Al", "Al", "O", "O", "O", "O", "O", "O", "Al", "Al", "Al", "O", "O", "O", "Li", "Li", "Li", "O", "O", "O", "Li", "Li", "Li", "Li", "Li", "Li", "O", "O", "O", "Li", "Li", "Li", "O", "O", "O", "Al", "Al", "Al", "O", "O", "O", "O", "O", "O", "Al", "Al", "Al", "Al", "Al", "Al", "O", "O", "O", "O", "O", "O", "Al", "Al", "Al", "O", "O", "O", "Li", "Li", "Li", "O", "O", "O", "Li", "Li", "Li", "Li", "Li", "Li", "O", "O", "O", "Li", "Li", "Li", "Al", "Al", "Al", "Al", "Al", "Al", "Al", "Al", "Al", "Al", "Al", "Co", "Co", "Co", "Co", "Co", "Co", "Co", "Co", "Co", "Co", "Co", "Al", "Al", "Al", "Al", "Al", "Al", "Al", "Al", "Al", "Al", "Al", "Co", "Co", "Co", "Co", "Co", "Co", "Co", "Co", "Co", "Co", "Co", "Al", "Al", "Al", "Al", "Al", "Al", "Al", "Al", "Al", "Al", "Al", "Co", "Co", "Co", "Co", "Co", "Co", "Co", "Co", "Co", "Co", "Co", "Al", "Al", "Al", "Al", "Al", "Al", "Al", "Al", "Al", "Al", "Al", "Co", "Co", "Co", "Co", "Co", "Co", "Co", "Co", "Co", "Co", "Co"], "positions_angstrom": [[3.423, 4.27, 17.17], [11.113, 3.764, 17.189], [2.98, -1.465, 17.205], [9.76, -0.687, 16.83], [9.348, 4.024, 16.811], [1.298, -0.829, 16.935], [1.655, 0.914, 16.573], [9.599, 1.03, 16.696], [9.392, 5.811, 16.826], [5.888, 4.139, 16.378], [13.877, 4.473, 16.574], [5.659, -0.904, 16.492], [5.819, 0.847, 16.485], [6.056, 6.014, 16.563], [14.185, 6.274, 16.459], [4.35, 3.454, 15.873], [12.462, 3.494, 16.035], [4.215, -1.725, 15.93], [4.442, 1.73, 15.882], [12.774, 1.78, 15.914], [12.689, 6.891, 15.805], [8.992, -1.589, 15.553], [8.779, 3.409, 15.322], [8.798, 8.538, 15.57], [8.906, -3.343, 15.314], [8.739, 1.655, 15.312], [8.816, 6.764, 15.435], [7.105, 1.024, 15.252], [7.196, 6.172, 15.193], [7.282, -3.962, 15.139], [7.162, 4.238, 14.848], [7.176, 9.397, 14.954], [7.145, -0.97, 15.026], [3.731, 4.106, 14.398], [11.849, 4.048, 14.48], [3.66, -1.061, 14.419], [3.472, 0.935, 14.446], [11.662, 1.016, 14.489], [11.638, 6.053, 14.469], [10.066, -1.563, 13.825], [10.061, 3.474, 13.861], [9.975, 8.63, 13.919], [1.766, 1.592, 13.861], [9.807, 1.401, 13.933], [9.828, 6.584, 13.995], [6.331, 1.608, 13.477], [6.349, 6.793, 13.538], [6.336, -3.511, 13.472], [6.337, 3.646, 13.248], [14.446, 3.68, 13.294], [6.341, -1.472, 13.294], [4.731, 4.275, 12.952], [12.811, 4.246, 13.008], [4.707, -0.889, 12.996], [4.699, 0.863, 12.799], [12.809, 0.882, 12.788], [12.779, 5.996, 12.795], [9.036, -0.874, 12.395], [9.054, 4.274, 12.417], [9.041, 9.443, 12.45], [1.152, 0.914, 12.37], [9.235, 0.874, 12.369], [9.255, 6.031, 12.413], [7.561, 3.461, 11.984], [7.557, 8.616, 11.999], [7.534, -1.678, 11.993], [7.744, 1.704, 11.978], [7.768, 6.863, 11.995], [7.725, -3.432, 11.964], [3.997, 3.434, 11.605], [12.078, 3.425, 11.641], [4.006, -1.716, 11.62], [4.003, 1.671, 11.402], [12.084, 1.671, 11.402], [12.084, 6.813, 11.402], [2.381, 1.067, 11.124], [10.462, 1.067, 11.124], [10.462, 6.21, 11.124], [10.429, -0.959, 10.96], [10.429, 4.184, 10.96], [2.348, -0.959, 10.96], [6.989, 4.062, 10.438], [15.07, 4.062, 10.438], [6.989, -1.081, 10.438], [6.842, 0.983, 10.406], [6.842, 6.126, 10.406], [6.842, -4.16, 10.406], [5.18, 3.541, 9.969], [13.261, 3.541, 9.969], [5.18, -1.602, 9.969], [5.033, 1.492, 9.987], [13.114, 1.492, 9.987], [13.114, 6.635, 9.987], [1.597, 1.633, 9.478], [9.677, 1.633, 9.478], [9.677, 6.775, 9.478], [9.645, -1.52, 9.306], [9.645, 3.623, 9.306], [9.645, 8.765, 9.306], [8.032, 4.252, 9.026], [8.032, 9.395, 9.026], [8.032, -0.891, 9.026], [8.052, 0.87, 8.824], [8.052, 6.012, 8.824], [8.052, -4.273, 8.824], [4.24, 4.291, 8.418], [12.321, 4.291, 8.418], [4.24, -0.852, 8.418], [4.511, 0.915, 8.41], [12.592, 0.915, 8.41], [12.592, 6.058, 8.41], [2.741, 3.452, 7.976], [10.822, 3.452, 7.976], [2.741, -1.69, 7.976], [3.009, 1.705, 7.983], [11.09, 1.705, 7.983], [11.09, 6.848, 7.983], [7.33, 3.477, 7.586], [7.33, 8.62, 7.586], [7.33, -1.665, 7.586], [7.399, 1.695, 7.369], [7.399, 6.838, 7.369], [7.399, -3.447, 7.369], [5.776, 1.044, 7.212], [5.776, 6.187, 7.212], [13.856, 6.187, 7.212], [5.678, 4.245, 7.146], [13.758, 4.245, 7.146], [5.678, -0.898, 7.146], [10.137, -1.148, 6.477], [10.137, 3.995, 6.477], [2.056, -1.148, 6.477], [2.047, 0.66, 6.793], [10.128, 0.66, 6.793], [10.128, 5.803, 6.793], [9.584, -2.562, 5.5], [9.584, 2.581, 5.5], [9.584, 7.724, 5.5], [8.494, -3.87, 6.081], [8.494, 1.273, 6.081], [8.494, 6.416, 6.081], [8.352, 9.696, 6.254], [8.352, -0.589, 6.254], [8.352, 4.554, 6.254], [7.651, 7.73, 18.803], [3.407, -0.586, 18.797], [1.54, 1.492, 18.371], [6.062, 3.6, 18.198], [9.053, 5.541, 18.728], [12.846, 7.175, 18.874], [7.01, 1.247, 18.864], [10.686, 2.929, 18.804], [14.239, 4.706, 18.543], [8.283, -1.322, 18.884], [3.989, 5.589, 18.695], [6.518, 5.723, 18.944], [10.23, 7.596, 18.902], [8.622, 9.771, 19.057], [4.522, 1.613, 18.799], [8.264, 3.318, 18.907], [11.788, 5.076, 18.912], [5.893, -0.893, 18.65], [9.4, 0.872, 18.767], [13.208, 2.586, 19.011], [7.145, -3.419, 18.816], [2.674, 3.525, 18.865], [5.827, 6.729, 20.919], [9.536, 8.648, 20.863], [-0.128, 0.697, 20.861], [3.633, 2.543, 20.816], [7.338, 4.435, 20.792], [10.982, 6.296, 20.783], [5.129, 0.252, 20.746], [8.807, 2.069, 20.824], [12.434, 3.914, 20.822], [6.523, -2.132, 20.772], [10.224, -0.294, 20.774], [8.44, 6.553, 20.821], [4.013, -1.854, 20.79], [2.508, 0.483, 20.747], [6.234, 2.357, 20.82], [9.9, 4.194, 20.809], [13.513, 6.014, 20.837], [7.663, -0.03, 20.815], [11.338, 1.786, 20.788], [6.887, 8.852, 20.843], [9.128, -2.412, 20.815], [4.759, 4.599, 20.76], [7.669, 7.686, 22.802], [3.261, -0.729, 22.802], [1.792, 1.608, 22.802], [5.465, 3.478, 22.802], [9.138, 5.348, 22.802], [12.811, 7.219, 22.802], [6.934, 1.141, 22.802], [10.607, 3.011, 22.802], [14.28, 4.881, 22.802], [8.404, -1.197, 22.802], [3.996, 5.816, 22.802], [6.567, 5.582, 22.802], [10.24, 7.452, 22.802], [8.771, 9.79, 22.802], [4.363, 1.375, 22.802], [8.036, 3.245, 22.802], [11.709, 5.115, 22.802], [5.832, -0.963, 22.802], [9.505, 0.907, 22.802], [13.178, 2.777, 22.802], [7.302, -3.301, 22.802], [2.894, 3.712, 22.802], [5.832, 6.751, 24.795], [9.505, 8.621, 24.795], [-0.045, 0.673, 24.795], [3.628, 2.543, 24.795], [7.302, 4.414, 24.795], [10.975, 6.284, 24.795], [5.098, 0.206, 24.795], [8.771, 2.076, 24.795], [12.444, 3.946, 24.795], [6.567, -2.132, 24.795], [10.24, -0.262, 24.795], [8.404, 6.517, 24.795], [3.996, -1.898, 24.795], [2.527, 0.44, 24.795], [6.2, 2.31, 24.795], [9.873, 4.18, 24.795], [13.546, 6.05, 24.795], [7.669, -0.028, 24.795], [11.342, 1.842, 24.795], [6.934, 8.855, 24.795], [9.138, -2.366, 24.795], [4.73, 4.647, 24.795]]}, "run_times": ["search of a film's placings with PET-MAD (232 atoms): 339 s on 16 vCPUs (AMD EPYC).", "r²SCAN+rVV10 relaxation of a slab, 5 runs (88 to 232 atoms): 60 to 622 s each on 16 vCPUs (AMD EPYC).", "r²SCAN+rVV10 levels of a slab (232 atoms): 126 s on 16 vCPUs (AMD EPYC)."]}